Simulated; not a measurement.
{"formula": "MnTi(PO4)2", "space_group": "R3", "property": "effective masses", "method": {"name": "r²SCAN+U without spin–orbit coupling or phonons, as the bare bands' conductivity masses, averaged over each edge's carriers at 300 K", "program": "The DFT code and BoltzTraP2 26.3.1"}, "notes": ["A carrier's mass is the harmonic mean over directions.", "The distance to the next band is the least at one k-point, among the states within 0.1 eV of the edge.", "A density-of-states mass is that of one band with both spins which would hold as many carriers.", "The moments are held in their order, which a real crystal may have lost at 300 K. Another order, even of nearly the same energy, can halve or double a heavy mass.", "Values are capped at 50 mₑ. A heavier mass is only rough, and the interpolation's noise can make it far too light.", "These masses can depend strongly on the U, and with the same U two codes differed by a quarter in one of our tests. Real carriers in such a crystal may hop as small polarons, which are left out.", "Coordinates of k are in the reciprocal axes of the conventional cell.", "The remaining notes are on the crystal's structure and ground state.", "In our tests on oxides of divalent Mn or Ni, the gap in r²SCAN with a U was mostly too narrow, by up to 1.8 eV.", "r²SCAN+U can choose the wrong magnetic order, or give one to a crystal that really has none."], "caution": "Some of these results are doubtful; see the notes after them.", "structure": {"cell": {"a": 8.612, "c": 20.984}, "sites": [["Mn", "3a", 0, 0, 0], ["Mn", "3a", 0, 0, 0.142], ["Mn", "3a", 0, 0, 0.498], ["Ti", "3a", 0, 0, 0.349], ["Ti", "3a", 0, 0, 0.6437], ["Ti", "3a", 0, 0, 0.8526], ["P", "9b", 0.0351, 0.3673, 0.9118], ["P", "9b", 0.0454, 0.6735, 0.413], ["O", "9b", 0.0124, 0.2201, 0.1837], ["O", "9b", 0.0262, 0.1838, 0.919], ["O", "9b", 0.0192, 0.8382, 0.4186], ["O", "9b", 0.1458, 0.4789, 0.9704], ["O", "9b", 0.1456, 0.6717, 0.4739], ["O", "9b", 0.1691, 0.7027, 0.3562], ["O", "9b", 0.1638, 0.7, 0.7352], ["O", "9b", 0.1571, 0.4946, 0.2472]], "relaxed_in": "r²SCAN+U (U = 1.7 eV on Mn and 1.4 eV on Ti)", "starting_structure": "a calculated one from the Materials Project"}, "values": {"electron_mass_mₑ": 44, "electron_masses_by_direction_mₑ": {"in the ab plane": "over 50", "along c": 25}, "electron_density_of_states_mass_mₑ": 14, "effective_density_of_conduction_states_at_300_K_per_cm3": 1.4e+21, "conduction_bottom_at": "Γ", "distance_to_the_next_conduction_band_of_its_spin_eV": 0.07, "distance_to_the_conduction_bottom_of_the_other_spin_eV": 0.0, "hole_mass_mₑ": 46, "hole_masses_by_direction_mₑ": {"in the ab plane": 43, "along c": "over 50"}, "hole_density_of_states_mass_mₑ": 17, "effective_density_of_valence_states_at_300_K_per_cm3": 1.8e+21, "valence_top_at": "zone-boundary point k = (0.5, 0, 0.5)", "distance_to_the_next_valence_band_of_its_spin_eV": 0.0, "distance_to_the_valence_top_of_the_other_spin_eV": 1.27}, "ground_state": {"method": "r²SCAN+U", "program": "dft", "energy_above_hull_meV_per_atom": 14, "magnetic_order": "ferrimagnetic", "kind_of_order_is_decided_in_this_method": false}, "notes_on_the_results": {"notes": ["Electrons, whose edge lies at Γ: 74 mₑ in the ab plane and 24.8 along c, with a harmonic mean of 44.5. Their density-of-states mass, that of one band with both spins which would hold as many carriers as all their valleys do, is 14.4 mₑ. At the edge's own wavevector, the next band of its spin lies 0.14 eV higher. Among the states within 0.1 eV of the edge, that vertical distance falls to about 0.07 eV. The other spin's edge lies at about the same level.", "Holes, whose edge lies at the zone-boundary point k = (0.5, 0, 0.5): 42.9 mₑ in the ab plane and 55 along c, with a harmonic mean of 46.3. Their density-of-states mass, that of one band with both spins which would hold as many carriers as all their valleys do, is 17.2 mₑ. At the edge's own wavevector, the next band of its spin lies 0.02 eV lower. Among the states within 0.1 eV of the edge, that vertical distance falls to zero. The other spin's edge lies about 1.27 eV lower.", "The gap of these bands, 1.26 eV, is well under HSE06's, 2.25, but HSE06 can overstate the gaps of such compounds, so either may be the nearer.", "The remaining notes are on the crystal's structure and ground state.", "The magnetic order is undecided, since the lowest states are too close to rank with confidence."], "on_the_method": {"known_error": "We have no test on magnets or on bands as narrow as its electrons' and holes', whose masses depend strongly on the functional and the U, and whose real carriers often hop as small polarons."}}, "run_times": {"this_property": ["r²SCAN+U single point with band energies, 4 runs (36 atoms, 128 k-points, spin-polarised): from 81 s (bands at 23 k-points) to 7.0 min (bands at 320 k-points) on 16 vCPUs (AMD EPYC), summing to 16 min.", "BoltzTraP2, band interpolation and Boltzmann transport (36 atoms, 14 bands, 120 irreducible k-points): 7 s on 4 vCPUs (Intel Xeon).", "Together these used 4.1 vCPU-hours."]}}